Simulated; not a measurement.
{"formula": "Y2NiRuAl", "space_group": "Imm2", "property": "relaxed structure and formation energy", "method": {"name": "r²SCAN", "program": "dft", "known_error": "On alloys and other crystals with few anions or none in our tests, it missed measured formation enthalpies by 0.05 eV per atom and volumes by 1.5% on average. Its competing phases and elements may have used any of our builds. Put on one zero, their energies agreed within 0.13 meV per atom in nine of ten, but about one magnetic run in fifty ended in another state."}, "notes": ["A learned potential took the relaxation's first steps, and DFT finished it. No distortion of lower symmetry was looked for, except any that an order of spins or orbitals brings, so the crystal may be unstable against one.", "The hull is built from a list of measured and predicted phases of these elements, in the same method. Most of those were relaxed by a learned potential and then loosely by DFT, which in a few left the potential's cell as it was.", "In our tests the cohesive energies of 22 transition metals missed by 0.4 eV per atom on average, and a compound carries its elements' errors in proportion.", "The states at the Fermi level are averaged over about 0.1 eV.", "Our list of phases has no other structure of this formula, so none was compared."], "values": {"formation_energy_eV_per_atom": -0.534, "energy_above_hull_meV_per_atom": 0, "cohesive_energy_eV_per_atom": 5.09, "band_gap_eV": 0.0, "states_at_fermi_level_per_eV_per_atom": 0.59, "unenhanced_sommerfeld_coefficient_mJ_per_K2_per_mol_of_atoms": 1.4, "density_g_per_cm3": 6.24, "volume_Å3_per_atom": 19.39, "magnetic_order": "none", "dimensions_of_bonding": 3, "is_polar": true, "nearest_neighbours_Å": {"Ni–Al": 2.49, "Ru–Al": 2.54, "Y–Ni": 2.9}, "neighbours": {"Y": "3 Ni (1 at 2.90 and 2 at 3.00 Å), 3 Ru (2 at 2.94 and 1 at 2.97 Å), 4 Al (2 at 3.25, 1 at 3.27 and 1 at 3.31 Å) and 5 Y (1 at 3.39 and 4 at 3.58 Å)", "Ni": "2 Al at 2.49 Å, 2 Ru at 2.68 and 2.96 Å and 6 Y (2 at 2.90 and 4 at 3.00 Å)", "Ru": "2 Al at 2.54 Å, 2 Ni at 2.68 and 2.96 Å and 6 Y (4 at 2.94 and 2 at 2.97 Å)", "Al": "2 Ni at 2.49 Å, 2 Ru at 2.54 Å and 8 Y (4 at 3.25, 2 at 3.27 and 2 at 3.31 Å) [icosahedron]"}, "lowest_mixture_of_other_formulas": [{"formula": "Y5Ru3Al2", "space_group": "I2_13", "share_of_atoms": 0.462, "formation_energy_eV_per_atom": -0.502, "structure_is_by_analogy": true}, {"formula": "YNi", "space_group": "Pnma", "share_of_atoms": 0.277, "formation_energy_eV_per_atom": -0.374, "structure_is_from": "the Materials Project"}, {"formula": "NiRu2Al3", "space_group": "Cmmm", "share_of_atoms": 0.185, "formation_energy_eV_per_atom": -0.782, "structure_is_from": "Alexandria"}, {"formula": "Y2Ni2Al", "space_group": "Immm", "share_of_atoms": 0.077, "formation_energy_eV_per_atom": -0.519, "structure_is_from": "the Materials Project"}], "energy_above_that_mixture_meV_per_atom": -14}, "structure": {"cell": {"a": 4.064, "b": 8.462, "c": 5.64}, "sites": [["Y", "4d", 0, 0.2997, 0], ["Ni", "2a", 0, 0, 0.2506], ["Ru", "2a", 0, 0, 0.7257], ["Al", "2b", 0, 0.5, 0.4953]], "relaxed_in": "r²SCAN", "before_relaxation": {"source": "a calculated one from the Open Quantum Materials Database", "space_group": "Imm2", "cell": {"a": 4.107, "b": 8.494, "c": 5.661}, "sites": [["Y", "4d", 0, 0.2991, 0], ["Ni", "2a", 0, 0, 0.2524], ["Ru", "2a", 0, 0, 0.7241], ["Al", "2b", 0, 0.5, 0.4966]]}}, "notes_on_the_results": {"notes": ["The formation energy is relative to hcp Y (ferromagnetic in r²SCAN, unlike the real metal; the moments lower that metal by about 40 meV per Y atom), ferromagnetic fcc Ni, hcp Ru and fcc Al.", "The relaxed crystal is itself among the listed phases, one from OQMD.", "No lower state came from starting with parallel or opposed spins."]}, "run_times": {"relaxation_and_ground_state": ["The learned potential PET-OMat, first guess at the structure, which DFT may not use (5 atoms): 11 s on 4 vCPUs (AMD EPYC).", "r²SCAN single point, 8 runs: from 9 s (5 atoms, 432 k-points, light settings) to 37 s (10 atoms, 216 k-points, spin-polarised, light settings) on 4 vCPUs (AMD EPYC), summing to 2.4 min.", "r²SCAN single point, 3 runs (10 atoms, spin-polarised, light settings): from 15 s (216 k-points) to 19 s (288 k-points) on 16 vCPUs (AMD EPYC), summing to 52 s.", "r²SCAN relaxation (5 atoms, 576 k-points, 7 steps): 14 s on 16 vCPUs (AMD EPYC).", "r²SCAN single point with band energies (5 atoms, 576 k-points, bands at 331 k-points): 24 s on 4 vCPUs (AMD EPYC).", "Together these used 30 vCPU-minutes."]}}